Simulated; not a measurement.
{"formula": "Y2MnPt3Ge4", "space_group": "P-4m2", "property": "orbital make-up of the electronic states", "method": {"name": "r²SCAN, with Löwdin's projections of the states", "program": "our DFT code", "known_error": "In our tests on 61 crystals, our DFT code and VASP agreed within 0.05 eV on a centre and 1 point on a share nine times in ten, but another choice of orbitals often changes a share by 10 to 60% of itself, and typically moves a centre by 0.1 eV, or by 0.3 for an early metal's d and 0.7 for a metal's p."}, "notes": ["Our DFT code projects the states on free atoms' orbitals, made orthogonal by Löwdin's method, and our own script averages over energy, so counts and shares are approximate.", "A shell's centre is the mean energy of the middle 80% of its filled states, over all its element's atoms, and its marks are the means around their 10% and 90% points. Its count includes its share of the bonds, so a formally empty shell has one too.", "Energies are from the Fermi level, and states are counted down to −12 eV, or −17 for Y 4d, Ge 4s and Ge 4p. A shell may have gaps between its marks, so its centre is a mean and needn't be a level. Weight in a distant band can pull a mark far out, and the centre too.", "Densities of states are of both spins, and are converged to about 5%, except beside narrow peaks and in dips. Those at the Fermi level are averaged over about 0.1 eV, so beside a steep edge they take in its tail.", "The rest of the states lies in shells that aren't named, such as most elements' outer s, or in no orbital, as between the atoms. Most metals' empty p shells aren't projected on, so their neighbours' counts and shares take in part of that weight.", "The d shell of Y is wide enough to take in part of the neighbours' states, so its weight in the filled states and at the Fermi level can be too high.", "These states are calculated without spin–orbit coupling, which would split Pt 5d.", "The remaining notes are on the crystal's structure and ground state.", "r²SCAN can give a metal moments that are too large, or that the real one lacks, and can choose the wrong order."], "caution": "The crystal's structure or ground state is in some doubt; see the notes after the results.", "structure": {"cell": {"a": 4.077, "c": 10.997}, "sites": [["Y", "2g", 0, 0.5, 0.2432], ["Mn", "1a", 0, 0, 0], ["Pt", "1b", 0.5, 0.5, 0], ["Pt", "2g", 0, 0.5, 0.6368], ["Ge", "1c", 0.5, 0.5, 0.5], ["Ge", "1d", 0, 0, 0.5], ["Ge", "2g", 0, 0.5, 0.8589]], "relaxed_in": "r²SCAN", "starting_structure": "a calculated one from the Alexandria database"}, "values": {"filled_shells": {"Y 4d": {"electrons_per_atom": 2.0, "centre_eV": -2.74, "lower_mark_eV": -7.9, "upper_mark_eV": -0.4}, "Mn 3d": {"electrons_per_atom": 5.6, "centre_eV": -3.17, "lower_mark_eV": -4.9, "upper_mark_eV": -1.2}, "Pt 5d": {"electrons_per_atom": 9.0, "centre_eV": -4.09, "lower_mark_eV": -5.9, "upper_mark_eV": -2.0}, "Ge 4s": {"electrons_per_atom": 1.4, "centre_eV": -9.29, "lower_mark_eV": -11.6, "upper_mark_eV": -2.9}, "Ge 4p": {"electrons_per_atom": 3.0, "centre_eV": -3.85, "lower_mark_eV": -7.1, "upper_mark_eV": -0.8}}, "states_at_the_fermi_level_per_eV_per_atom": 0.28, "mean_states_per_eV_per_atom_in_ranges_from_the_fermi_level": {"−1.5 to 0 eV": 0.49, "−0.3 to 0 eV": 0.35, "0 to 0.3 eV": 0.27, "0 to 1.5 eV": 0.42}, "shares_at_the_fermi_level_percent": {"Ge 4p": 34, "Y 4d": 25, "Pt 5d": 19, "Mn 3d": 10, "Ge 4s": 5, "the rest": 8}, "states_at_the_fermi_level_per_eV_per_atom_of_its_element": {"Y 4d": 0.35, "Mn 3d": 0.27, "Pt 5d": 0.17, "Ge 4s": 0.033, "Ge 4p": 0.24}}, "ground_state": {"method": "r²SCAN", "program": "our DFT code", "energy_above_hull_meV_per_atom": 8, "magnetic_order": "antiferromagnetic"}, "notes_on_the_results": {"notes": ["Within 1.5 eV of the Fermi level the density of states, per eV and atom and averaged over about 0.1 eV, is highest (0.69) at +1.15 eV. Within 1.5 eV of the Fermi level it is lowest (0.27) at +0.10 eV.", "The remaining notes are on the crystal's structure and ground state.", "In its magnetic order, a distortion shifts atoms by up to 0.01 Å, which is averaged out in the structure that is given."]}, "run_times": {"this_property": ["Our DFT code, r²SCAN single point with density of states (20 atoms, 225 k-points, 1,296-point k-mesh for the density of states, spin-polarised): 4.2 min on 16 vCPUs (AMD EPYC)."]}}